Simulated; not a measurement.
{"material": "amorphous Nb₂Sr₂O₇ on Si", "family": "amorphous insulators on silicon, germanium and other cubic channels", "design": {"channel": "Si", "host": "Sr", "guest": "Nb", "share": 0.5, "nitrogen": 0}, "what": "one periodic stack of amorphous Nb₂Sr₂O₇ and Si(001), with two interfaces", "formula": "Nb20Sr20O86Si88", "method": "A stack is periodic, with two abrupt interfaces on Si(001), and has no native oxide, interlayer, hydrogen or fixed charge. The insulator has just enough extra anions to take the electrons of the faces' cut bonds. The insulator was melted and quenched between the faces by the learned potential PET-MAD, with every mass set to 25 u, under restraints that keep the channel whole, its back bonds free of anions, the anions apart and the film unpolarised. Then r²SCAN relaxed it for up to about eight steps at one k-point, with the channel's inner planes held, and lined up the two sides by the potentials at their atoms. The insulator's edges are medians over 6 cells of the glass alone, which PET-MAD quenched and r²SCAN relaxed. They are from PBE0 with 1/ε∞ of exact exchange, in one snapshot of PET-MAD's zero-point and 300 K vibrations. The channel's edges are HSE06's at r²SCAN's lattice, with the valence edge raised as spin–orbit coupling raises r²SCAN's. The code is our DFT code, but for the channel's lattice and spin–orbit shift and the glass's ε∞, which are VASP's.", "check_against_measurements": {"summary": "This method failed its check, against internal photoemission from one group on 12 channels and photoemission from seven groups on silicon. Between channels, a change in the insulator's conduction edge over the channel's valence edge was 0.68 eV off (root mean square), where 0.5 was allowed and predicting no change gives 0.70. A change of insulator was 0.69 eV off for electrons, against 0.64, and 0.87 for holes, against 0.92. Without silica, both were about twice as far off as predicting no change. Against internal photoemission, the conduction edges of insulators other than silica lay 0.5 eV too low on silicon, on average, and 0.5 eV too high on germanium. Barriers for holes were 0.7 eV too high on average, and Al₂O₃'s and HfO₂'s on silicon 0.9 to 2.3 eV too high. Nine of the alloy channels weren't compared, SiGe among them. The channel's gap, which the barrier for electrons subtracts, is unchecked, as are the density, the permittivity and the bonds.", "properties": {}}, "caveats": ["The potential feels no long-range field, and it sets where the ions near the interface end up, and so the interface's dipole. Melting eight pairs again in r²SCAN moved their mean barriers by up to 0.7 eV, and the standard errors leave that out.", "A stack has a gap if r²SCAN gives it over 0.3 eV at its one k-point. The others are averaged in, and the mean is unsound if they are the majority.", "By our own rule, a cell is partly crystallised if its cations' strongest Bragg peak is over half a perfect crystal's. Glassy ones have 0.15 to 0.4 of it, and some lie between.", "The hybrid's gaps of these glasses can miss those of real films by about 2 eV either way. Silica's is 9.9 eV against a measured 8.9 (Afanas'ev and Stesmans, 2000)."], "this_stack": {"electron_barrier_ev": 0.999, "hole_barrier_ev": 3.791, "r2scan_gap_at_one_k_point_ev": 0.322}, "mean_of_all_stacks": {"electron_barrier_ev": 0.936, "hole_barrier_ev": 3.854, "percent_with_a_gap": 90.0}, "partly_crystallised": false, "strongest_bragg_peak_of_the_cations": 0.198, "mean_atom_of_the_channel_faces": {"bonds_to_insulator_anions": 1.875, "bonds_to_insulator_cations": 0.0, "bonds_along_the_face": 0.125, "share_with_under_four_bonds": 0.0}, "largest_force_left_ev_angstrom": 0.081, "quench_ps": 14.4, "structure_from_learned_potential": {"lattice_angstrom": [[10.88, 0.0, 0.0], [0.0, 10.88, 0.0], [0.0, 0.0, 35.315]], "sites_fractional": [["Si", 0.9579, 0.9568, 0.3867], ["Si", 0.2676, 0.27, 0.3868], ["Si", 0.0156, 0.5214, 0.387], ["Si", 0.226, 0.7281, 0.3866], ["Si", 0.5146, 0.0214, 0.3875], ["Si", 0.7172, 0.2362, 0.3872], ["Si", 0.4729, 0.4828, 0.3869], ["Si", 0.7856, 0.792, 0.387], ["Si", 0.1235, 0.3769, 0.3475], ["Si", 0.3735, 0.1267, 0.3472], ["Si", 0.1171, 0.8708, 0.3473], ["Si", 0.3694, 0.6241, 0.3468], ["Si", 0.6169, 0.3771, 0.3467], ["Si", 0.8678, 0.1223, 0.3493], ["Si", 0.6265, 0.8796, 0.3483], ["Si", 0.8748, 0.6317, 0.3478], ["Si", 0.9975, 0.2474, 0.3101], ["Si", 0.2468, 0.9987, 0.3097], ["Si", 0.9987, 0.7483, 0.3073], ["Si", 0.2479, 0.4989, 0.3078], ["Si", 0.4981, 0.2491, 0.3077], ["Si", 0.7486, 0.001, 0.3082], ["Si", 0.5007, 0.7503, 0.3099], ["Si", 0.7491, 0.5016, 0.3097], ["Si", 0.125, 0.125, 0.2696], ["Si", 0.375, 0.375, 0.2696], ["Si", 0.125, 0.625, 0.2696], ["Si", 0.375, 0.875, 0.2696], ["Si", 0.625, 0.125, 0.2696], ["Si", 0.875, 0.375, 0.2696], ["Si", 0.625, 0.625, 0.2696], ["Si", 0.875, 0.875, 0.2696], ["Si", 0.0, 0.0, 0.2311], ["Si", 0.25, 0.25, 0.2311], ["Si", 0.0, 0.5, 0.2311], ["Si", 0.25, 0.75, 0.2311], ["Si", 0.5, 0.0, 0.2311], ["Si", 0.75, 0.25, 0.2311], ["Si", 0.5, 0.5, 0.2311], ["Si", 0.75, 0.75, 0.2311], ["Si", 0.125, 0.375, 0.1925], ["Si", 0.375, 0.125, 0.1925], ["Si", 0.125, 0.875, 0.1925], ["Si", 0.375, 0.625, 0.1925], ["Si", 0.625, 0.375, 0.1925], ["Si", 0.875, 0.125, 0.1925], ["Si", 0.625, 0.875, 0.1925], ["Si", 0.875, 0.625, 0.1925], ["Si", 0.0, 0.25, 0.154], ["Si", 0.25, 0.0, 0.154], ["Si", 0.0, 0.75, 0.154], ["Si", 0.25, 0.5, 0.154], ["Si", 0.5, 0.25, 0.154], ["Si", 0.75, 0.0, 0.154], ["Si", 0.5, 0.75, 0.154], ["Si", 0.75, 0.5, 0.154], ["Si", 0.125, 0.125, 0.1155], ["Si", 0.375, 0.375, 0.1155], ["Si", 0.125, 0.625, 0.1155], ["Si", 0.375, 0.875, 0.1155], ["Si", 0.625, 0.125, 0.1155], ["Si", 0.875, 0.375, 0.1155], ["Si", 0.625, 0.625, 0.1155], ["Si", 0.875, 0.875, 0.1155], ["Si", 0.9998, 0.9997, 0.0745], ["Si", 0.2502, 0.2487, 0.0753], ["Si", 0.9999, 0.5009, 0.0774], ["Si", 0.2499, 0.7491, 0.0767], ["Si", 0.4973, 0.0042, 0.0765], ["Si", 0.7535, 0.2464, 0.0769], ["Si", 0.4972, 0.5022, 0.0763], ["Si", 0.7468, 0.7558, 0.0757], ["Si", 0.1267, 0.3794, 0.0381], ["Si", 0.3699, 0.1202, 0.0352], ["Si", 0.1287, 0.8719, 0.0365], ["Si", 0.372, 0.6256, 0.0366], ["Si", 0.626, 0.374, 0.0408], ["Si", 0.8735, 0.125, 0.0343], ["Si", 0.6241, 0.8869, 0.0368], ["Si", 0.8755, 0.6285, 0.0393], ["Si", 0.9879, 0.2752, 0.999], ["Si", 0.2761, 0.9651, 0.9938], ["Si", 0.0135, 0.7311, 0.9989], ["Si", 0.2221, 0.5249, 0.9969], ["Si", 0.5129, 0.2414, 0.0019], ["Si", 0.7158, 0.0339, 0.9921], ["Si", 0.4892, 0.7663, 0.001], ["Si", 0.7735, 0.4773, 0.0042], ["Nb", 0.9493, 0.911, 0.8483], ["Nb", 0.6325, 0.3575, 0.7375], ["O", 0.8981, 0.4508, 0.8943], ["O", 0.574, 0.7859, 0.7274], ["O", 0.3324, 0.196, 0.7953], ["O", 0.2465, 0.9176, 0.7821], ["O", 0.7321, 0.6483, 0.6686], ["O", 0.3376, 0.9703, 0.5875], ["O", 0.3824, 0.8609, 0.9831], ["O", 0.825, 0.0305, 0.4986], ["Sr", 0.9766, 0.243, 0.6983], ["Sr", 0.1003, 0.3627, 0.9037], ["O", 0.4505, 0.6294, 0.6697], ["Sr", 0.5188, 0.2813, 0.8412], ["O", 0.1048, 0.8746, 0.8607], ["O", 0.9227, 0.8159, 0.6433], ["Sr", 0.313, 0.8564, 0.9014], ["O", 0.1168, 0.6277, 0.9855], ["O", 0.6179, 0.1274, 0.3961], ["O", 0.444, 0.5823, 0.9075], ["O", 0.6418, 0.895, 0.5445], ["Nb", 0.732, 0.4284, 0.9144], ["O", 0.7974, 0.3571, 0.727], ["O", 0.5717, 0.3725, 0.9025], ["O", 0.3165, 0.7284, 0.7376], ["O", 0.1633, 0.0511, 0.5247], ["O", 0.4555, 0.3228, 0.9678], ["Sr", 0.1929, 0.6921, 0.8034], ["O", 0.5338, 0.7115, 0.5856], ["O", 0.9402, 0.2881, 0.5774], ["O", 0.7549, 0.5911, 0.5773], ["Nb", 0.2453, 0.9144, 0.5476], ["O", 0.5412, 0.252, 0.7078], ["O", 0.9082, 0.8134, 0.7987], ["O", 0.1401, 0.5328, 0.6083], ["O", 0.9462, 0.7932, 0.9637], ["O", 0.5178, 0.5061, 0.829], ["Nb", 0.7857, 0.8032, 0.6745], ["O", 0.7745, 0.2548, 0.9252], ["O", 0.2605, 0.4707, 0.9549], ["O", 0.7611, 0.9953, 0.9498], ["Sr", 0.3112, 0.2273, 0.7097], ["O", 0.849, 0.7971, 0.547], ["O", 0.6364, 0.2765, 0.7822], ["O", 0.9557, 0.465, 0.424], ["O", 0.168, 0.0591, 0.6972], ["Sr", 0.2377, 0.9915, 0.4487], ["O", 0.3716, 0.3751, 0.3978], ["O", 0.7591, 0.2362, 0.8516], ["Nb", 0.8085, 0.9692, 0.5434], ["O", 0.5449, 0.8282, 0.8901], ["O", 0.2197, 0.993, 0.9528], ["O", 0.9603, 0.048, 0.5687], ["Sr", 0.0847, 0.9687, 0.6331], ["O", 0.5864, 0.0855, 0.8815], ["O", 0.9206, 0.1256, 0.6452], ["O", 0.6699, 0.9205, 0.6613], ["O", 0.9771, 0.0304, 0.8054], ["Sr", 0.7369, 0.7654, 0.9323], ["Nb", 0.8998, 0.5881, 0.8572], ["Nb", 0.8279, 0.1994, 0.6077], ["O", 0.7314, 0.74, 0.4259], ["O", 0.1224, 0.6233, 0.3963], ["Nb", 0.7549, 0.1242, 0.8892], ["O", 0.2451, 0.4691, 0.7918], ["O", 0.7485, 0.9663, 0.8478], ["O", 0.3782, 0.4383, 0.6156], ["Nb", 0.6684, 0.7108, 0.5502], ["O", 0.6313, 0.6474, 0.504], ["O", 0.1779, 0.3167, 0.6612], ["Sr", 0.8755, 0.2544, 0.7947], ["O", 0.3602, 0.7092, 0.8467], ["O", 0.7035, 0.5754, 0.884], ["O", 0.877, 0.7603, 0.8715], ["O", 0.8175, 0.8386, 0.728], ["O", 0.7649, 0.2998, 0.4248], ["O", 0.2047, 0.2048, 0.4221], ["Sr", 0.9625, 0.6654, 0.5902], ["Nb", 0.1898, 0.3157, 0.798], ["O", 0.6048, 0.7614, 0.8239], ["Sr", 0.6225, 0.0174, 0.7255], ["Nb", 0.22, 0.3855, 0.6147], ["Sr", 0.9788, 0.2337, 0.4391], ["O", 0.3259, 0.3438, 0.8874], ["O", 0.0176, 0.0061, 0.4253], ["Nb", 0.9389, 0.9372, 0.7595], ["O", 0.5703, 0.7064, 0.9695], ["O", 0.1487, 0.8029, 0.5758], ["Nb", 0.4643, 0.6639, 0.7196], ["O", 0.0741, 0.8701, 0.7344], ["O", 0.3936, 0.984, 0.8459], ["Sr", 0.7419, 0.5241, 0.4476], ["O", 0.8465, 0.5338, 0.8114], ["O", 0.284, 0.7834, 0.424], ["O", 0.7263, 0.5132, 0.9607], ["O", 0.5579, 0.5229, 0.7412], ["Sr", 0.7309, 0.6804, 0.7731], ["O", 0.3335, 0.8526, 0.5085], ["O", 0.0648, 0.5867, 0.8535], ["O", 0.882, 0.3808, 0.9923], ["Sr", 0.4966, 0.7611, 0.4539], ["Nb", 0.3713, 0.0212, 0.7939], ["Sr", 0.6115, 0.515, 0.6258], ["Nb", 0.0598, 0.1872, 0.5473], ["Sr", 0.9985, 0.011, 0.9506], ["O", 0.1915, 0.2631, 0.5754], ["Nb", 0.4084, 0.4233, 0.9244], ["O", 0.0427, 0.2325, 0.959], ["O", 0.9211, 0.0428, 0.8867], ["O", 0.457, 0.9685, 0.4253], ["Sr", 0.3183, 0.6868, 0.6166], ["O", 0.0741, 0.3031, 0.835], ["O", 0.3856, 0.0178, 0.7326], ["Nb", 0.5109, 0.6418, 0.8569], ["O", 0.7329, 0.3139, 0.6298], ["O", 0.6115, 0.1403, 0.9858], ["O", 0.2581, 0.8468, 0.6697], ["O", 0.1083, 0.2764, 0.7539], ["Nb", 0.2418, 0.9164, 0.7165], ["O", 0.8633, 0.0798, 0.7405], ["O", 0.5456, 0.99, 0.7926], ["O", 0.5323, 0.5484, 0.4227], ["Nb", 0.5811, 0.9255, 0.848], ["O", 0.7217, 0.0866, 0.582], ["O", 0.028, 0.26, 0.5042], ["Sr", 0.5493, 0.9502, 0.6028]]}, "structure_after_r2scan": {"lattice_angstrom": [[10.88, 0.0, 0.0], [0.0, 10.88, 0.0], [0.0, 0.0, 35.315]], "sites_fractional": [["Si", 0.9602, 0.9561, 0.3876], ["Si", 0.2693, 0.2697, 0.3874], ["Si", 0.019, 0.5203, 0.3876], ["Si", 0.2284, 0.7268, 0.3869], ["Si", 0.5176, 0.0218, 0.3878], ["Si", 0.7202, 0.2353, 0.3875], ["Si", 0.4743, 0.4815, 0.3874], ["Si", 0.7883, 0.793, 0.3877], ["Si", 0.1248, 0.3758, 0.3474], ["Si", 0.3744, 0.1261, 0.3471], ["Si", 0.1184, 0.8721, 0.3476], ["Si", 0.3718, 0.6236, 0.3466], ["Si", 0.6191, 0.3769, 0.3468], ["Si", 0.8713, 0.1211, 0.3494], ["Si", 0.6287, 0.8777, 0.3482], ["Si", 0.8746, 0.6313, 0.3482], ["Si", 0.9981, 0.2475, 0.3103], ["Si", 0.2474, 0.9987, 0.3099], ["Si", 0.9996, 0.7482, 0.308], ["Si", 0.2488, 0.4989, 0.3083], ["Si", 0.4988, 0.2494, 0.3083], ["Si", 0.7492, 0.0012, 0.3086], ["Si", 0.5014, 0.7507, 0.31], ["Si", 0.7501, 0.5019, 0.3099], ["Si", 0.125, 0.125, 0.2696], ["Si", 0.375, 0.375, 0.2696], ["Si", 0.125, 0.625, 0.2696], ["Si", 0.375, 0.875, 0.2696], ["Si", 0.625, 0.125, 0.2696], ["Si", 0.875, 0.375, 0.2696], ["Si", 0.625, 0.625, 0.2696], ["Si", 0.875, 0.875, 0.2696], ["Si", 0.0, 0.0, 0.2311], ["Si", 0.25, 0.25, 0.2311], ["Si", 0.0, 0.5, 0.2311], ["Si", 0.25, 0.75, 0.2311], ["Si", 0.5, 0.0, 0.2311], ["Si", 0.75, 0.25, 0.2311], ["Si", 0.5, 0.5, 0.2311], ["Si", 0.75, 0.75, 0.2311], ["Si", 0.125, 0.375, 0.1925], ["Si", 0.375, 0.125, 0.1925], ["Si", 0.125, 0.875, 0.1925], ["Si", 0.375, 0.625, 0.1925], ["Si", 0.625, 0.375, 0.1925], ["Si", 0.875, 0.125, 0.1925], ["Si", 0.625, 0.875, 0.1925], ["Si", 0.875, 0.625, 0.1925], ["Si", 0.0, 0.25, 0.154], ["Si", 0.25, 0.0, 0.154], ["Si", 0.0, 0.75, 0.154], ["Si", 0.25, 0.5, 0.154], ["Si", 0.5, 0.25, 0.154], ["Si", 0.75, 0.0, 0.154], ["Si", 0.5, 0.75, 0.154], ["Si", 0.75, 0.5, 0.154], ["Si", 0.125, 0.125, 0.1155], ["Si", 0.375, 0.375, 0.1155], ["Si", 0.125, 0.625, 0.1155], ["Si", 0.375, 0.875, 0.1155], ["Si", 0.625, 0.125, 0.1155], ["Si", 0.875, 0.375, 0.1155], ["Si", 0.625, 0.625, 0.1155], ["Si", 0.875, 0.875, 0.1155], ["Si", 0.001, 0.9986, 0.0749], ["Si", 0.2515, 0.2476, 0.0759], ["Si", 0.0014, 0.4993, 0.0778], ["Si", 0.2514, 0.7473, 0.077], ["Si", 0.4995, 0.0021, 0.0768], ["Si", 0.7539, 0.2459, 0.0774], ["Si", 0.4984, 0.5008, 0.0768], ["Si", 0.7484, 0.7544, 0.0763], ["Si", 0.1289, 0.3776, 0.0387], ["Si", 0.371, 0.1185, 0.036], ["Si", 0.13, 0.8708, 0.0371], ["Si", 0.3744, 0.6236, 0.037], ["Si", 0.6268, 0.3727, 0.0411], ["Si", 0.8746, 0.124, 0.0352], ["Si", 0.6272, 0.8842, 0.0373], ["Si", 0.877, 0.6274, 0.04], ["Si", 0.9896, 0.2734, 0.0005], ["Si", 0.2788, 0.9642, 0.9953], ["Si", 0.0171, 0.7276, 0.0], ["Si", 0.2246, 0.5228, 0.9984], ["Si", 0.5163, 0.2356, 0.0036], ["Si", 0.72, 0.0311, 0.994], ["Si", 0.4914, 0.7649, 0.0021], ["Si", 0.7772, 0.4742, 0.0057], ["Nb", 0.9586, 0.902, 0.8508], ["Nb", 0.6449, 0.3454, 0.7391], ["O", 0.9053, 0.4412, 0.8966], ["O", 0.5868, 0.774, 0.7298], ["O", 0.3441, 0.1861, 0.7976], ["O", 0.2609, 0.9052, 0.7841], ["O", 0.7496, 0.6362, 0.6703], ["O", 0.3543, 0.9585, 0.589], ["O", 0.3851, 0.8603, 0.9844], ["O", 0.8477, 0.0394, 0.5], ["Sr", 0.9893, 0.2357, 0.701], ["Sr", 0.1072, 0.3536, 0.9061], ["O", 0.4678, 0.6295, 0.6694], ["Sr", 0.5304, 0.2743, 0.844], ["O", 0.1144, 0.862, 0.8612], ["O", 0.9385, 0.8061, 0.6437], ["Sr", 0.3238, 0.8511, 0.9048], ["O", 0.1203, 0.625, 0.986], ["O", 0.6194, 0.1283, 0.3964], ["O", 0.4547, 0.5732, 0.9087], ["O", 0.66, 0.899, 0.544], ["Nb", 0.739, 0.4207, 0.9173], ["O", 0.8104, 0.3465, 0.7298], ["O", 0.58, 0.3651, 0.9051], ["O", 0.3293, 0.716, 0.738], ["O", 0.1795, 0.0508, 0.5267], ["O", 0.4572, 0.3124, 0.9686], ["Sr", 0.2044, 0.6823, 0.8068], ["O", 0.5537, 0.7155, 0.5859], ["O", 0.9607, 0.2904, 0.579], ["O", 0.7713, 0.592, 0.5768], ["Nb", 0.2592, 0.9109, 0.5484], ["O", 0.5555, 0.2349, 0.7104], ["O", 0.9089, 0.8084, 0.8], ["O", 0.1598, 0.5307, 0.6111], ["O", 0.9498, 0.788, 0.9643], ["O", 0.5308, 0.4983, 0.8305], ["Nb", 0.8019, 0.792, 0.675], ["O", 0.7824, 0.2479, 0.9277], ["O", 0.2664, 0.4675, 0.9563], ["O", 0.7658, 0.993, 0.9513], ["Sr", 0.3235, 0.2155, 0.7123], ["O", 0.8661, 0.8001, 0.548], ["O", 0.6472, 0.2726, 0.7849], ["O", 0.9605, 0.4638, 0.4249], ["O", 0.1774, 0.0487, 0.7002], ["Sr", 0.2419, 0.9898, 0.4477], ["O", 0.3727, 0.3748, 0.3984], ["O", 0.77, 0.2258, 0.8549], ["Nb", 0.8264, 0.9725, 0.5439], ["O", 0.5559, 0.8178, 0.8912], ["O", 0.2244, 0.9919, 0.9537], ["O", 0.977, 0.052, 0.5706], ["Sr", 0.0968, 0.9618, 0.6345], ["O", 0.5964, 0.0752, 0.884], ["O", 0.938, 0.1219, 0.6469], ["O", 0.6842, 0.9073, 0.6617], ["O", 0.9908, 0.0196, 0.8074], ["Sr", 0.7418, 0.7576, 0.9351], ["Nb", 0.9076, 0.5771, 0.8596], ["Nb", 0.8493, 0.1975, 0.6086], ["O", 0.7335, 0.7419, 0.4269], ["O", 0.1249, 0.6226, 0.3968], ["Nb", 0.7638, 0.1136, 0.8928], ["O", 0.2551, 0.4599, 0.7953], ["O", 0.7589, 0.9583, 0.8499], ["O", 0.3977, 0.4347, 0.6169], ["Nb", 0.6861, 0.7142, 0.5499], ["O", 0.643, 0.6498, 0.5045], ["O", 0.1991, 0.3106, 0.6628], ["Sr", 0.8858, 0.2473, 0.7979], ["O", 0.3717, 0.7014, 0.849], ["O", 0.7139, 0.5669, 0.8856], ["O", 0.8867, 0.7508, 0.8728], ["O", 0.833, 0.8289, 0.728], ["O", 0.7689, 0.2975, 0.4253], ["O", 0.2065, 0.2032, 0.4226], ["Sr", 0.9812, 0.6582, 0.5889], ["Nb", 0.2019, 0.3059, 0.8006], ["O", 0.6162, 0.7524, 0.8254], ["Sr", 0.635, 0.0026, 0.7266], ["Nb", 0.2396, 0.383, 0.6167], ["Sr", 0.981, 0.2293, 0.4407], ["O", 0.3333, 0.3366, 0.8888], ["O", 0.0194, 0.0039, 0.4266], ["Nb", 0.9507, 0.928, 0.7617], ["O", 0.5678, 0.7051, 0.9692], ["O", 0.161, 0.8009, 0.5762], ["Nb", 0.4773, 0.6534, 0.72], ["O", 0.0873, 0.8566, 0.7376], ["O", 0.4058, 0.9733, 0.8471], ["Sr", 0.7469, 0.5232, 0.4458], ["O", 0.8581, 0.5235, 0.8132], ["O", 0.2876, 0.7818, 0.4242], ["O", 0.7272, 0.5119, 0.9624], ["O", 0.5669, 0.5088, 0.7405], ["Sr", 0.7414, 0.67, 0.7747], ["O", 0.3439, 0.8469, 0.5093], ["O", 0.073, 0.5762, 0.8567], ["O", 0.8853, 0.3798, 0.992], ["Sr", 0.5032, 0.7598, 0.4529], ["Nb", 0.3844, 0.0108, 0.7953], ["Sr", 0.6292, 0.5131, 0.625], ["Nb", 0.0788, 0.19, 0.5481], ["Sr", 0.0042, 0.0064, 0.9546], ["O", 0.2106, 0.2642, 0.5765], ["Nb", 0.4129, 0.4164, 0.9263], ["O", 0.0457, 0.2285, 0.9608], ["O", 0.9305, 0.0305, 0.8895], ["O", 0.4611, 0.9684, 0.4259], ["Sr", 0.336, 0.6877, 0.617], ["O", 0.0842, 0.291, 0.837], ["O", 0.3971, 0.0057, 0.7343], ["Nb", 0.5222, 0.6329, 0.859], ["O", 0.7544, 0.3122, 0.6307], ["O", 0.6142, 0.1353, 0.9867], ["O", 0.2668, 0.8383, 0.6713], ["O", 0.123, 0.2693, 0.7559], ["Nb", 0.2521, 0.9046, 0.7186], ["O", 0.8735, 0.0697, 0.7429], ["O", 0.559, 0.9808, 0.7939], ["O", 0.5347, 0.5472, 0.4232], ["Nb", 0.5928, 0.916, 0.8493], ["O", 0.7402, 0.087, 0.583], ["O", 0.0469, 0.2641, 0.5053], ["Sr", 0.5678, 0.9502, 0.6029]]}, "definitions": "The barrier for holes is the channel's valence edge less the insulator's, and that for electrons is the insulator's conduction edge less the channel's. By our own rule, the glass's valence edge passes over one filled level for every 20 anions, which in oxides usually puts it 0.2 to 0.7 eV under the highest, and with nitrogen can put it further. Its conduction edge passes over up to as many empty levels that are spread over fewer than ten atoms.", "run_times": ["r²SCAN and HSE06 on the channel's crystal in our DFT code (8 atoms): 26 s on 16 vCPUs (Intel Xeon).", "melt, quench and vibrations of the glass with PET-MAD, 6 runs (99 atoms): 1,498 to 3,215 s each on 4 vCPUs (AMD EPYC).", "r²SCAN relaxation of the glass in our DFT code, 6 runs (99 atoms): 225 to 737 s each on 16 vCPUs (AMD EPYC, Intel Xeon).", "levels of the glass in our DFT code, once with HSE06 and twice with dielectric-dependent PBE0, 6 runs (99 atoms): 317 to 440 s each on 16 vCPUs (AMD EPYC, Intel Xeon).", "melt and quench of the insulator on the channel with PET-MAD, 10 runs (214 atoms): 796 to 1,332 s each on 16 vCPUs (AMD EPYC, Intel Xeon).", "r²SCAN relaxation of the stack in our DFT code, 10 runs (214 atoms): 146 to 898 s each on 16 vCPUs (AMD EPYC, Intel Xeon)."]}